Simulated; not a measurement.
{"formula": "Tl2CeScTe4", "space_group": "P2/m", "property": "magnetic ordering temperature, exchange couplings and magnons", "method": {"name": "r²SCAN+rVV10 fit to collinear orders' energies, with a classical Monte Carlo", "program": "The DFT code and UppASD 6.0.2", "known_error": "Our tests had too few crystals with such spins to give its error."}, "notes": ["The couplings are from the energies of collinear orders, with the relaxed crystal held. 16 runs were made, in cells of up to 32 atoms. The k-meshes have 18 to 48 points.", "The Curie–Weiss temperature is much rougher than an ordering temperature, and can have the wrong sign where couplings compete.", "With the same couplings, quantum spins S would have mean-field and Curie–Weiss temperatures (S + 1)/S times as large as these classical ones.", "The remaining notes are on the crystal's structure and ground state.", "r²SCAN leaves the 4f electron of trivalent Ce at the Fermi level, which can make an insulator a metal. A partly filled 4f shell has several states in r²SCAN, and a calculation can end in one that is up to 0.1 eV per atom above the lowest.", "Beside the open 4f shell of trivalent Ce, Eu or Yb, the gap in r²SCAN+rVV10 usually opens at the 4f levels, and was 4 to 8 times too narrow in our tests on five oxides.", "r²SCAN+rVV10 can choose the wrong magnetic order, or give one to a crystal that really has none."], "caution": "Some of these results are doubtful; see the notes after them.", "values": {"neel_temperature_K": null}, "structure": {"cell": {"a": 7.669, "b": 4.402, "c": 8.42, "beta": 107.32}, "sites": [["Tl", "1a", 0, 0, 0], ["Tl", "1e", 0.5, 0.5, 0], ["Ce", "1f", 0, 0.5, 0.5], ["Sc", "1g", 0.5, 0, 0.5], ["Te", "2m", 0.2583, 0, 0.7183], ["Te", "2n", 0.2817, 0.5, 0.2913]], "relaxed_in": "r²SCAN+rVV10", "starting_structure": "a calculated one from the Alexandria database"}, "ground_state": {"method": "r²SCAN+rVV10", "program": "dft", "energy_above_hull_meV_per_atom": 21, "magnetic_order": "antiferromagnetic"}, "notes_on_the_results": {"notes": ["The fit is too poor for any of the figures below to be given as a value. Such a misfit comes from couplings of more than two spins, from orbitals that are filled differently in different orders, or from longer couplings than could be fitted.", "They are fitted to E = −Σ J e·e over pairs of unit vectors, so a positive J favours parallel spins. There are 5 couplings, out to 8.8 Å, which take in those of longer bonds. Of the couplings, 3 are too small to tell from none, and taken as none. The fit misses the energies by 0.10 meV per spin, where those energies span 1.4 meV per spin. The spins are Ce 1.0 μB, by the orders' net moments. Spin–orbit coupling is left out, and the functional describes the f moments of Ce badly, so what follows may be far from the truth.", "The chief couplings in meV, each with the first atom's number of such neighbours and how their spins lie: Ce–Ce −0.44 (2 at 4.40 Å, opposed), −0.09 (4 at 8.84 Å, opposed).", "All of one atom's couplings add up to: Ce +1.24 meV. In such a sum each counts as positive where it favours this order. In the model, parallel spins lie 1.2 meV per spin above this order, with the structure held.", "In the model this order is stable against every small turn, so no spiral, canting or other order lies lower.", "In a classical Monte Carlo (UppASD) it orders at 2.1 K, against 4.8 K in mean field. In one direction its order has next to no stiffness, since its layers or chains are hardly coupled or since couplings cancel, and a lone layer or chain of such spins never quite orders. So the Monte Carlo's figure is only an estimate: the temperature at which the order spreads across the finite sample that was simulated, or across one of its layers. Whether and where the real crystal orders would depend on its anisotropy and on quantum fluctuations, which are left out. The Curie–Weiss temperature is −4.8 K for these classical spins.", "Magnons, by UppASD's linear spin-wave theory without anisotropy: their band is 2.5 meV wide, and long waves travel at 1.7 km/s in the fastest direction. The long waves' speed in the slowest direction couldn't be settled."]}, "run_times": {"this_property": ["r²SCAN+rVV10 single point, 16 runs (spin-polarised): from 58 s (16 atoms, 40 k-points) to 4.8 min (32 atoms, 24 k-points) on 16 vCPUs (Intel Xeon), summing to 30 min.", "UppASD, classical Heisenberg Monte Carlo temperature scan with the model's ground state and spin waves (2 spins and 6 couplings per cell, supercells of some thousands of spins): 32 s on 16 vCPUs (AMD EPYC).", "Together these used 8.2 vCPU-hours."]}}